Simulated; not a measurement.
{"property": "adsorption energy beyond DFT", "adsorbate": "AcOH", "adsorbate_name": "acetic acid", "adsorbate_formula": "C2H4O2", "surface": "α-cristobalite SiO₂(101) with 4.9 single silanols per nm²", "series": ["Adsorption of the carboxylic acids, RCOOH, on α-cristobalite SiO₂(101) with 4.9 single silanols per nm², changing the group R", "Adsorption of AcOH on hydroxylated crystalline oxides, changing the oxide", "Adsorption of AcOH on hydroxylated SiO₂, changing its form and face", "Adsorption of AcOH on the metals, nitrides and oxides that meet in selective deposition, changing the surface", "Adsorption of AcOH on α-cristobalite SiO₂(101), changing how the surface is ended"], "definition": "The energy of the slab with one adsorbate, less those of the relaxed clean slab and the free adsorbate, so that a negative one means binding. It has no zero-point, thermal or spin–orbit term.", "slab": "The slab was cut from the bulk crystal, with two sheets of tetrahedra. Its lowest layers are held at the bulk's places, and their cut bonds are capped with H. Its top was annealed with the learned potential PET-MAD-S 1.6, and r²SCAN+rVV10 then chose among several forms. Its cell has 64 O, 32 Si and 16 H, and one adsorbate on one side, which is 0.61 per nm².", "structures": "A value beyond DFT is from single points on r²SCAN+rVV10's lattice and structures, and not at its own minimum. The structure with the adsorbate is the lowest found in which it stays whole, from poses that learned potentials proposed. No atom of it is within bonding distance of the surface. It donates 1 hydrogen bond and accepts 2 hydrogen bonds.", "methods": {"RPA": "Exact exchange and the RPA's correlation on PBEsol's orbitals, with PAW, cutoffs of 570 eV for the orbitals and 200 eV for the response, and the DFT code's own corrections for that cutoff and for the mesh. It takes the whole slab, without spin, in a cell 22 Å high, with the Γ point, and the free adsorbate in a box. rSE adds renormalised single excitations.", "CCSD(T)-corrected": "The slab's value in RPA+rSE, plus CCSD(T)'s less RPA+rSE's on the slab's atoms that lie round the adsorbate, which are cut alike from the clean slab. With H on their 11 cut bonds they make the cluster H14O10Si7. CCSD(T) is MP2, extrapolated from triple- and quadruple-zeta sets with half of the counterpoise correction, plus its difference from MP2 in the smaller set, with frozen cores, frozen natural orbitals and a tolerance of 1 meV. The sets are correlation-consistent, with diffuse functions on O. The cluster's RPA is extrapolated like its MP2, and its functionals take the larger set.", "the functionals": "Plane-wave PAW DFT, with a dipole correction and Gaussian smearing of 0.01 eV, extrapolated to none. r²SCAN+rVV10 relaxed the slabs at a cutoff of 570 eV with the Γ point. rev-vdW-DF2, RPBE-D3, HSE06-D3 and ωB97M-V are self-consistent single points on those structures, at 510 eV (570 for ωB97M-V). D3 is the dftd3 library's, with zero damping for RPBE and Becke–Johnson damping for HSE06. The free adsorbate is in a box, at Γ. The DFT code's cutoffs are the middle of a smooth edge, and its single points have its search for lower electronic states. The slab's runs have no spin, and that with the adsorbate was tested for a magnetic state."}, "known_errors": {"beyond DFT": "Against 14 measured energies of small molecules on hydroxylated silica, CCSD(T)-corrected erred by 0.43 eV (79%) on average, nearly all by binding too strongly, which missed our marks; r²SCAN+rVV10 erred by 0.51 eV (95%) in the same cases. All but one set a powder against the best site of one patch of glass, which is a hollow or a strained Si. In tests of convergence alone, a finer mesh or a higher response cutoff moved the RPA by 0.01 eV (1%) on average. A larger cluster moved the corrected value by 0.01 eV (1%). It also keeps the difference between RPA+rSE in plane waves and in Gaussians, which was 0.02 eV (2%) on average and 0.09 eV at most.", "the functionals": "Against 14 measured energies of small molecules on hydroxylated silica, r²SCAN+rVV10 failed our check. It missed them by 0.51 eV on average (95% of their mean), mostly binding too strongly, and changes between like cases by 0.30 eV (326%). The other methods' errors in the energies were 83% in rev-vdW-DF2, 78% in RPBE-D3, 101% in HSE06-D3 and 93% in ωB97M-V. All but one of those cases set a powder against the best site of a small patch of glass, which has deep hollows and strained Si. They leave out additions across a Si–O bond, by a rule made after the first results. On quartz, the one crystal, r²SCAN+rVV10's error was 5%. In 76 adsorptions of molecules on silicon and, less often, its oxide and nitride, mostly weak ones, the mean differences from our values corrected to CCSD(T) were 8% (0.05 eV) for r²SCAN+rVV10, 10% for rev-vdW-DF2, 12% for ωB97M-V, 15% for RPBE-D3 and 17% for HSE06-D3. In 70 random cases, two searches that were at least as thorough as this one differed by over 0.05 eV in five (by up to 1.2 eV, or about 50%), and in a sixth only one of them found a minimum with the molecule whole. So a lower structure is missed in a few per cent or more. In 25 cases, 1.3 to 2 times the area moved the energy by 0.02 eV on average (1%), and 0.19 at most. In 27 cases on nine crystalline faces, a slab half as thick again moved it by 0.01 eV on average (1%) and 0.08 at most, but on rutile TiO₂(110) the thickness moved it by up to 0.3 eV (12%)."}, "adsorption_energy_eV": {"CCSD(T)-corrected": -0.83, "RPA+rSE": -0.86, "RPA": -0.72, "r²SCAN+rVV10": -0.91, "rev-vdW-DF2": -0.85, "RPBE-D3": -0.72, "HSE06-D3": -0.9, "ωB97M-V": -0.84}, "agreement": "All the methods agree on the sign.", "by_how_much_each_binds_more_than_that_CCSD(T)_value_percent": {"RPA+rSE": 4, "RPA": -13, "r²SCAN+rVV10": 10, "rev-vdW-DF2": 2, "RPBE-D3": -13, "HSE06-D3": 8, "ωB97M-V": 1}, "parts_of_RPA+rSE_eV": {"without_correlation": -0.11, "RPA_correlation": -0.61, "single_excitations": -0.14}, "the_cluster": {"adsorption_energy_on_it_alone_eV": {"r²SCAN+rVV10": -0.68, "ωB97M-V": -0.61, "Hartree–Fock": -0.2, "MP2": -0.6, "RPA": -0.51, "RPA+rSE": -0.62, "CCSD(T)": -0.59}, "the_slab's_CCSD(T)_value_with_r²SCAN+rVV10_in_place_of_RPA+rSE_eV": -0.82, "whole_counterpoise_correction_of_extrapolated_MP2_eV": 0.017, "largest_T1_diagnostic": 0.015, "structure": {"about": "In Å, with z along the outward normal. The cluster's last 11 H are its caps.", "adsorbate": ["C 0.00 0.00 0.00", "C 0.14 -1.35 -0.62", "O -0.76 -1.89 -1.26", "O 1.32 -1.90 -0.45", "H -1.04 0.19 0.26", "H 0.30 0.74 -0.75", "H 0.66 0.10 0.86", "H 1.39 -2.70 -1.03"], "cluster": ["O -1.58 -3.40 -5.20", "Si -0.77 -2.00 -5.25", "O -1.75 -0.77 -4.88", "Si 4.06 -1.05 -4.69", "Si 0.29 2.14 -4.67", "O 1.76 1.53 -4.41", "O 4.14 0.52 -4.31", "Si 3.31 1.90 -4.19", "Si -2.16 -4.48 -4.14", "O 0.43 -2.01 -4.15", "Si 1.76 -2.86 -3.86", "Si -2.04 0.39 -3.78", "O 3.01 -1.85 -3.75", "O -0.75 1.37 -3.70", "O -2.17 -3.91 -2.64", "H -1.48 -3.36 -2.25", "O 1.61 -3.64 -2.42", "O -2.48 -0.22 -2.35", "H 1.55 -4.61 -2.44", "H -1.90 -0.87 -1.90", "H -0.20 -1.80 -6.61", "H 3.60 -1.24 -6.09", "H 5.42 -1.59 -4.45", "H -0.14 1.95 -6.07", "H 0.40 3.58 -4.31", "H 3.78 2.84 -5.24", "H 3.53 2.52 -2.86", "H -3.55 -4.88 -4.51", "H -1.36 -5.73 -4.26", "H 1.91 -3.89 -4.92", "H -3.23 1.19 -4.19"]}}, "run_times": ["r²SCAN+rVV10 and ωB97M-V on capped clusters or the free adsorbate, in a quadruple-zeta basis, in the DFT code (39 atoms): 13 s on one H200.", "r²SCAN+rVV10 and ωB97M-V on capped clusters or the free adsorbate, in a quadruple-zeta basis, in the DFT code (8 atoms): 4 s on 16 vCPUs (AMD EPYC).", "MP2 on capped clusters or the adsorbate, in triple- and quadruple-zeta bases, in the DFT code (39 atoms): 96 s on one H200.", "MP2 on capped clusters or the adsorbate, in triple- and quadruple-zeta bases, in the DFT code (8 atoms): 4 s on 16 vCPUs (AMD EPYC).", "the RPA on PBEsol's orbitals, for capped clusters or the adsorbate, in triple- and quadruple-zeta bases, in the DFT code (39 atoms): 81 s on one H200.", "the RPA on PBEsol's orbitals, for capped clusters or the adsorbate, in triple- and quadruple-zeta bases, in the DFT code (8 atoms): 7 s on 16 vCPUs (AMD EPYC).", "CCSD(T) on capped clusters or the free adsorbate, in a triple-zeta basis, in the DFT code (39 atoms): 31 s on one H200.", "CCSD(T) on capped clusters or the free adsorbate, in a triple-zeta basis, in the DFT code (8 atoms): 6 s on 16 vCPUs (AMD EPYC).", "the RPA on PBEsol's orbitals, in the DFT code, 2 runs (112 to 120 atoms): 75 to 83 s each on one H200.", "the RPA on PBEsol's orbitals, for the free adsorbate, in the DFT code (8 atoms): 24 s on one H100."]}